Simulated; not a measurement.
{"formula": "V3Ru2", "space_group": "P4/mmm", "property": "relaxed structure and formation energy", "method": {"name": "r²SCAN", "program": "dft", "known_error": "On magnetic metals in our tests, it missed measured formation enthalpies by 0.08 eV per atom and volumes by 2% on average. Its competing phases and elements may have used any of our builds. Put on one zero, their energies agreed within 0.13 meV per atom in nine of ten, but about one magnetic run in fifty ended in another state."}, "notes": ["A learned potential took the relaxation's first steps, and DFT finished it. No distortion of lower symmetry was looked for, except any that an order of spins or orbitals brings, so the crystal may be unstable against one.", "The hull is built from a list of measured and predicted phases of these elements, in the same method. Most of those were relaxed by a learned potential and then loosely by DFT, which in a few left the potential's cell as it was.", "In our tests the cohesive energies of 22 transition metals missed by 0.4 eV per atom on average, and a compound carries its elements' errors in proportion.", "The states at the Fermi level are averaged over about 0.1 eV.", "A label such as V1 counts that element's sites, in the structure's order.", "The formation energy is relative to bcc V and hcp Ru.", "Our list of phases has no other structure of this formula, so none was compared.", "r²SCAN can give a metal moments that are too large, or that the real one lacks, and can choose the wrong order."], "structure": {"cell": {"a": 2.975, "c": 15.033}, "sites": [["V", "1a", 0, 0, 0], ["V", "1d", 0.5, 0.5, 0.5], ["V", "2g", 0, 0, 0.2019], ["V", "2g", 0, 0, 0.4038], ["Ru", "2h", 0.5, 0.5, 0.0996], ["Ru", "2h", 0.5, 0.5, 0.3014]], "relaxed_in": "r²SCAN", "before_relaxation": {"source": "a calculated one, made by putting other elements into a structure from the Materials Project or the Crystallography Open Database and relaxing it with the learned potential PET-OMat", "space_group": "P4/mmm", "cell": {"a": 2.989, "c": 15.104}, "sites": [["V", "1a", 0, 0, 0], ["V", "1d", 0.5, 0.5, 0.5], ["V", "2g", 0, 0, 0.2024], ["V", "2g", 0, 0, 0.4046], ["Ru", "2h", 0.5, 0.5, 0.1004], ["Ru", "2h", 0.5, 0.5, 0.3008]]}}, "values": {"formation_energy_eV_per_atom": -0.321, "energy_above_hull_meV_per_atom": 39, "cohesive_energy_eV_per_atom": 5.64, "band_gap_eV": 0.0, "states_at_fermi_level_per_eV_per_atom": 0.83, "unenhanced_sommerfeld_coefficient_mJ_per_K2_per_mol_of_atoms": 1.95, "density_g_per_cm3": 8.86, "volume_Å3_per_atom": 13.31, "magnetic_order": "antiferromagnetic", "kind_of_order_is_decided_in_this_method": true, "net_moment_μB_per_formula_unit": 0.0, "dimensions_of_bonding": 3, "is_polar": false, "nearest_neighbours_Å": {"V–V": 2.55, "V–Ru": 2.58}, "neighbours": {"V1": "8 Ru at 2.58 Å and 6 V (4 at 2.98 and 2 at 3.04 Å)", "V2": "12 V (8 at 2.55 and 4 at 2.98 Å) and 2 Ru at 2.99 Å", "V3": "8 Ru (4 at 2.58 and 4 at 2.61 Å) and 6 V (4 at 2.98 and 2 at 3.04 Å)", "V4": "10 V (4 at 2.55 and 6 at 2.89 to 3.04 Å) and 4 Ru at 2.61 Å", "Ru1": "8 V (4 at 2.58 and 4 at 2.61 Å) and 6 Ru (4 at 2.98, 1 at 3.00 and 1 at 3.03 Å)", "Ru2": "9 V (4 at 2.58, 4 at 2.61 and 1 at 2.99 Å) and 5 Ru (4 at 2.98 and 1 at 3.03 Å)"}, "lowest_mixture_of_other_formulas": [{"formula": "V5Ru3", "space_group": "Cmmm", "share_of_atoms": 0.9, "formation_energy_eV_per_atom": -0.367, "structure_is_from": "Alexandria"}, {"formula": "V3Ru5", "space_group": "Pbam", "share_of_atoms": 0.1, "formation_energy_eV_per_atom": -0.29, "structure_is_by_analogy": true}], "energy_above_that_mixture_meV_per_atom": 39}, "notes_on_the_results": {"notes": ["The relaxed crystal is itself among the listed phases, one built by analogy with a form of Ta₃Ru₂."]}, "run_times": {"relaxation_and_ground_state": ["The learned potential PET-OMat, first guess at the structure, which DFT may not use (10 atoms): 6 s on 4 vCPUs (Intel Xeon).", "r²SCAN single point, 10 runs (10 atoms): from 9 s (64 k-points, spin-polarised) to 89 s (288 k-points, spin-polarised, light settings) on 4 vCPUs (AMD EPYC), summing to 4.7 min.", "r²SCAN single point, 7 runs (spin-polarised): from 13 s (10 atoms, 800 k-points) to 98 s (40 atoms, 200 k-points) on 16 vCPUs (AMD EPYC), summing to 5.2 min.", "r²SCAN relaxation, 6 runs (spin-polarised): from 17 s (10 atoms, 324 k-points, 5 steps) to 2.8 min (20 atoms, 400 k-points, 5 steps) on 16 vCPUs (AMD EPYC), summing to 6.6 min.", "r²SCAN single point (10 atoms, 288 k-points, spin-polarised, light settings): 5.2 min on 4 vCPUs (AMD EPYC).", "r²SCAN single point, 3 runs (20 atoms, spin-polarised): from 64 s (144 k-points, light settings) to 4.7 min (400 k-points) on 16 vCPUs (AMD EPYC), summing to 7.7 min.", "r²SCAN single point with band energies (20 atoms, 400 k-points, bands at 126 k-points, spin-polarised): 63 s on 16 vCPUs (AMD EPYC).", "Together these used 6.2 vCPU-hours."]}}